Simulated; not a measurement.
{"formula": "GaCrF5", "space_group": "C2/c", "property": "effective masses", "method": {"name": "r²SCAN+U without spin–orbit coupling or phonons, as the bare bands' conductivity masses, averaged over each edge's carriers at 300 K", "program": "The DFT code and BoltzTraP2 26.3.1"}, "notes": ["A carrier's mass is the harmonic mean over directions.", "The distance to the next band is the least at one k-point, among the states within 0.1 eV of the edge.", "The moments are held in their order, which a real crystal may have lost at 300 K. Another order, even of nearly the same energy, can halve or double a heavy mass.", "Values are capped at 50 mₑ. A heavier mass is only rough, and the interpolation's noise can make it far too light.", "These masses can depend strongly on the U, and with the same U two codes differed by a quarter in one of our tests. Real carriers in such a crystal may hop as small polarons, which are left out.", "Coordinates of k are in the reciprocal axes of the conventional cell.", "The remaining notes are on the crystal's structure and ground state.", "In our tests on five chlorides and bromides, the gap in r²SCAN with a U was up to 1.5 eV too narrow. We have tested no fluoride, whose gap may be several eV too narrow.", "r²SCAN+U can choose the wrong magnetic order, or give one to a crystal that really has none."], "caution": "Some of these results are doubtful; see the notes after them.", "structure": {"cell": {"a": 8.5, "b": 6.272, "c": 7.484, "beta": 116.08}, "sites": [["Ga", "4a", 0, 0, 0], ["Cr", "4e", 0, 0.4842, 0.25], ["F", "4e", 0, 0.0324, 0.25], ["F", "8f", 0.008, 0.2992, 0.9898], ["F", "8f", 0.2453, 0.0146, 0.6236]], "relaxed_in": "r²SCAN+U (U = 1 eV on Cr)", "starting_structure": "a calculated one from the Alexandria database"}, "values": {"electron_mass_mₑ": 1.5, "electron_masses_by_direction_mₑ": {"at 19° from c": 1.4, "along b": 1.5, "at 19° from the normal to the bc plane": 1.6}, "electron_density_of_states_mass_mₑ": 1.4, "effective_density_of_conduction_states_at_300_K_per_cm3": 4.2e+19, "conduction_bottom_at": "zone-boundary point k = (1, 0, 0)", "distance_to_the_next_conduction_band_of_its_spin_eV": 1.93, "hole_mass_mₑ": "over 50", "hole_masses_by_direction_mₑ": {"along c": 34, "along b": 46, "normal to the bc plane": "over 50"}, "hole_density_of_states_mass_mₑ": 38, "effective_density_of_valence_states_at_300_K_per_cm3": 5.8e+21, "valence_top_at": "zone-boundary point k = (1, 0, −0.5)", "distance_to_the_next_valence_band_of_its_spin_eV": 0.62}, "ground_state": {"method": "r²SCAN+U", "program": "dft", "energy_above_hull_meV_per_atom": 60, "magnetic_order": "antiferromagnetic"}, "notes_on_the_results": {"notes": ["Holes, whose edge lies at the zone-boundary point k = (1, 0, −0.5): 34.1 mₑ along c, 46.4 along b and 10000 normal to the bc plane, with a harmonic mean of 59. Their density-of-states mass, with all bands and valleys, is 37.8 mₑ. At the edge's own wavevector, the next band of its spin lies 0.72 eV lower. Among the states within 0.1 eV of the edge, that vertical distance falls to about 0.62 eV.", "The gap of these bands, 1.85 eV, is well under HSE06's, 3.64, but HSE06 can overstate the gaps of such compounds, so either may be the nearer."], "on_the_method": {"known_error": "We have no test on magnets or on bands as narrow as its holes', whose masses depend strongly on the functional and the U, and whose real carriers often hop as small polarons."}}, "run_times": {"this_property": ["r²SCAN+U single point with band energies, 5 runs (14 atoms, 245 k-points, spin-polarised): from 19 s (bands at 42 k-points) to 65 s (bands at 320 k-points) on 16 vCPUs (AMD EPYC), summing to 3.3 min.", "BoltzTraP2, band interpolation and Boltzmann transport (14 atoms, 4 bands, 235 irreducible k-points): 5 s on 4 vCPUs (Intel Xeon).", "Together these used 53 vCPU-minutes."]}}